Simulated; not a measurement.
{"formula": "Cs2GeCl6", "space_group": "Fm-3m", "property": "point defect", "of": {"defect": "interstitial Cl"}, "method": {"name": "HSE06 supercell at one k-point, with the atoms held where r²SCAN+rVV10 left them after a search in PBEsol, and corrected for its size", "program": "VASP 6.6.1, with our DFT code for the band gap and the permittivities, and pydefect 0.10.1 for the correction"}, "notes": ["Charges from +1 to −1 were calculated, in a supercell of 54 atoms whose images lie 12.4 Å apart. There, at one mean-value k-point, away from Γ, VASP relaxed nine defect structures with PBEsol, and then, with r²SCAN+rVV10, the best at each charge that the defect held. A relaxation stops, often at its first step in the second functional, once it is predicted to gain under 4 meV more in the first or 8 meV in the second, and that gain is counted. One that runs out of steps may have up to 50 meV left. The size correction (after Kumagai and Oba) uses a static permittivity of 5.0.", "Only its likeliest places were calculated, so a lower one may have been missed. Only the nearest neighbours are listed, so longer bonds may be left out.", "The remaining notes are on the crystal's structure and ground state.", "The gap of a halide in r²SCAN+rVV10 is typically 25 to 35% too narrow, by our tests."], "caution": "Some of these results are doubtful; see the notes after them.", "values": {"host_band_gap_eV": 3.46, "stable_charges": [1, -1], "transition_levels": [{"charges": "+1/-1", "above_valence_band_eV": 2.14, "below_conduction_band_eV": 1.33}]}, "structure": {"cell": {"a": 10.147}, "sites": [["Cs", "8c", 0.25, 0.25, 0.25], ["Ge", "4a", 0, 0, 0], ["Cl", "24e", 0.2281, 0, 0]], "relaxed_in": "r²SCAN+rVV10", "starting_structure": "a measured one from the Crystallography Open Database"}, "ground_state": {"method": "r²SCAN+rVV10", "program": "our DFT code", "energy_above_hull_meV_per_atom": 0, "magnetic_order": "none"}, "notes_on_the_results": {"notes": ["VASP then ran HSE06 on three of the defect's structures and on the perfect cell, with the atoms held. Those are the states that were stable in r²SCAN or might become so, and the hybrid hasn't tested any other charge. The valence-band top is the perfect cell's highest level, moved by r²SCAN's step from its k-point to the true top, and the gap of 3.5 eV is HSE06's by our DFT code.", "As the Fermi level rises through the gap, the defect's charge goes from +1 to −1. (+1/−1) lies 2.14 eV above the valence-band top and 1.33 eV below the conduction-band bottom. It takes more than one electron at once (negative U), and there the charge 0 lies 0.11 eV higher.", "Counting from the valence-band top, the study from r²SCAN+rVV10's energies, in the same gap, has (+1/−1) at 2.00 eV.", "At a charge of −1, it has 6 Cl at 2.93 Å. At a charge of +1, it has 2 Cl at 2.21 to 2.30 Å.", "HSE06 often makes so wide a gap too narrow, by a few tenths of an eV or, in the widest, by over 2 eV, so levels may lie further from one edge or both than is given, and one just inside the true gap may be missed."], "on_the_method": {"known_error": "This sort of defect wasn't checked systematically, but donors' levels deeper than 0.1 eV were 0.3 eV from measured ones on average, and anion vacancies' 0.5 eV."}}, "run_times": {"this_property": ["Our DFT code, r²SCAN single point, 2 runs (9 atoms): 6 s (4×4×4 k-mesh) and 7 s (6×6×6 k-mesh) on 4 vCPUs (AMD EPYC).", "Our DFT code, r²SCAN single point with band energies, 2 runs (9 atoms, 4×4×4 k-mesh): 6 s (bands at 20 k-points) and 6 s (bands at 2 k-points) on 4 vCPUs (AMD EPYC).", "Our DFT code, HSE06 single point (9 atoms, 4×4×4 k-mesh): 11 s on 16 vCPUs (AMD EPYC).", "Our DFT code, r²SCAN single point with band energies (9 atoms, 4×4×4 k-mesh, bands at 4 k-points): 7 s on 4 vCPUs (Intel Xeon).", "Our DFT code, r²SCAN DFPT Γ-point phonons, permittivity and Born charges with their ground state (9 atoms, 4×4×4 k-mesh, further k-points of its own for the field's response): 11 s on 16 vCPUs (AMD EPYC).", "pydefect, finite-size charge corrections, 11 runs: 1 to 3 s each on 4 vCPUs (AMD EPYC), summing to 22 s.", "Its runs, timed or not, include those on the perfect crystal, and the semilocal search for the defect's structures."]}}